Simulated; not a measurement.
{"formula": "NaLi2RuF6", "space_group": "R3", "property": "magnetic ground state among collinear orders", "method": {"name": "r²SCAN", "program": "dft", "known_error": "On insulators without a U in our tests, it told rightly whether a magnet has a net moment or is an antiferromagnet in 124 of 135, missed measured ordered moments by 0.4 μB on average, and gave an order to 9 of 22 that really have none. Its competing phases and elements may have used any of our builds. Put on one zero, their energies agreed within 0.13 meV per atom in nine of ten, but about one magnetic run in fifty ended in another state."}, "notes": ["The moments are spins alone, and a site's is that within a sphere whose radius is about 0.4 of its atom's shortest bond. That holds only a third to three quarters of a 4d or 5d ion's spin."], "caution": "Some of these results are doubtful; see the notes after them.", "structure": {"cell": {"a": 5.216, "c": 14.4}, "sites": [["Na", "3a", 0, 0, 0], ["Li", "3a", 0, 0, 0.204], ["Li", "3a", 0, 0, 0.7227], ["Ru", "3a", 0, 0, 0.5103], ["F", "9b", 0.0016, 0.3326, 0.1049], ["F", "9b", 0.0461, 0.6941, 0.2614]], "relaxed_in": "r²SCAN", "starting_structure": "a calculated one from the Alexandria database"}, "values": {"magnetic_order": "ferromagnetic", "kind_of_order_is_decided_in_this_method": false, "net_moment_μB_per_formula_unit": 1.0, "magnetisation_T": 0.1, "site_moments_μB": {"Ru": 0.65}}, "ground_state": {"method": "r²SCAN", "program": "dft", "energy_above_hull_meV_per_atom": 58}, "notes_on_the_results": {"notes": ["The lowest orders that were compared lie within 1 meV per magnetic atom of each other, so in this method the crystal would order only below about 10 K, if at all, unless other pairs of spins couple more strongly.", "The magnetic order is undecided, since the lowest states are too close to rank with confidence. One of them has opposed spins and no net moment, and the values are for another.", "This is the lowest state found from five collinear starts. With the full k-points, and relaxed only where that promised a gain, the best other state, in which the share of Ru–Ru pairs that are opposed is none at 5.22 Å and all at 5.67 Å, lies within 0.1 meV per Ru of it.", "Without a U, the gap in r²SCAN of a compound with moments on an open d shell can be several times too narrow.", "The ground state leaves out spin–orbit coupling, which is strong on Ru, and can change or remove the moments, and with them the order and any gap."]}}